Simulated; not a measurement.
{"formula": "Cs4K3NaCl8", "space_group": "R-3m", "property": "refractive index and optical absorption", "method": {"name": "r²SCAN+rVV10 by independent particles, moved to HSE06's gap, without excitons, local fields, phonons or spin–orbit coupling", "program": "dft", "known_error": "In our tests on 54 crystals with direct gaps over 1.2 eV, it missed the refractive index measured below the gap by 3% on average, while Abbe numbers were about a quarter too high, and absorption near the edge was often only half the measured."}, "notes": ["The onsets rest on HSE06's gap, which is too narrow in such halides, and leave out excitons, which lower a real edge and so take back part of that error. In our tests on five, that gap lay from 1.5 eV under the measured edge of absorption to 0.3 above it.", "The remaining notes are on the crystal's structure and ground state.", "The gap of a halide in r²SCAN+rVV10 is typically 25 to 35% too narrow, by our tests."], "structure": {"cell": {"a": 9.07, "c": 23.054}, "sites": [["Cs", "3a", 0, 0, 0], ["Cs", "9e", 0.5, 0, 0], ["K", "9d", 0.5, 0, 0.5], ["Na", "3b", 0, 0, 0.5], ["Cl", "6c", 0, 0, 0.2398], ["Cl", "18h", 0.1604, 0.8396, 0.5708]], "relaxed_in": "r²SCAN+rVV10", "starting_structure": "a calculated one from the Alexandria database"}, "values": {"refractive_index_at_long_wavelengths": 1.58, "electronic_permittivity": 2.5, "refractive_index_at_589_nm": 1.6, "birefringence_at_long_wavelengths": 0.004, "birefringence_at_589_nm": 0.005, "abbe_number": 49, "onset_of_direct_absorption_at_1_per_μm_eV": 6.24, "onset_above_band_gap_eV": 0.05, "onset_of_direct_absorption_at_10_per_μm_eV": 6.84, "direct_absorption_at_589_nm_per_μm": 0, "efficiency_of_an_ideal_solar_cell_0.5_μm_thick_by_direct_absorption_percent": 0.0}, "ground_state": {"method": "r²SCAN+rVV10", "program": "dft", "energy_above_hull_meV_per_atom": 49, "magnetic_order": "none"}, "notes_on_the_results": {"notes": ["Every transition is moved up by 0.80 eV, which makes the least direct gap 6.19 eV, as in HSE06. That is also its band gap. The calculated cell is nearly 4 copies of a smaller one, whose bands it folds together, so the least direct gap here may be an indirect gap of that smaller cell.", "The transition across r²SCAN+rVV10's least direct gap, at Γ in this cell's folded zone, is allowed: its Kane energy 2|p|²/m is 2.11 eV, as a mean over polarisations (0.00 across c and 6.3 along c). Another strong transition lies only 0.06 eV higher, and isn't counted.", "The polarisations' onsets lie close together: their spread, from where one reaches 1 per μm to where all do, is 0.06 eV.", "Up to 13 eV, the mean ε₂, smoothed by 0.1 eV, has peaks of 1.2 at 7.3 eV, 3.0 at 9.1 eV, 3.7 at 10.8 eV and 2.7 at 11.9 eV."]}, "run_times": {"this_property": ["HSE06 single point (16 atoms, 2×2×2 k-mesh): 10 s on 16 vCPUs (Intel Xeon).", "r²SCAN+rVV10 single point with independent-particle optics (16 atoms, 3×3×3 k-mesh, 158 bands, k·p interpolation between the k-points): 71 s on 4 vCPUs (Intel Xeon).", "r²SCAN+rVV10 single point with independent-particle optics (16 atoms, 3×3×3 k-mesh, 1 k-point for the optics, 51 empty bands): 53 s on 4 vCPUs (Intel Xeon).", "Together these used 11 vCPU-minutes."]}}